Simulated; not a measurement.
{"formula": "MgGaTiO4", "space_group": "P4_122", "property": "magnetic ordering temperature, exchange couplings and magnons", "method": {"name": "r²SCAN linear response, with a classical Monte Carlo", "program": "The DFT code and UppASD 6.0.2", "known_error": "On insulators it came within a fifth of the measured ordering temperature for 10 of 16 in our first test, but within a quarter for only 3 of 11 in a second, where it gave 0.5 to 5 times the measured one."}, "notes": ["These values belong to the calculated collinear order, which may well not be the real one, and another order would have others.", "The spins are turned slightly, with all the electrons free to relax, and the energy is mapped on E = −Σ J e·e over pairs of unit vectors, so a positive J favours parallel spins.", "The magnons are from linear spin-wave theory without anisotropy.", "The response is on a k-mesh of 108 points, with 292 empty bands and a smearing of 0.05 eV.", "The response leaves out the U with which the crystal was relaxed.", "The Curie–Weiss temperature is much rougher than an ordering temperature, and can have the wrong sign where couplings compete.", "A coupling's neighbours are the number of such pairs that an atom of its first site has, on average.", "With the same couplings, quantum spins S would have mean-field and Curie–Weiss temperatures (S + 1)/S times as large as these classical ones.", "The remaining notes are on the crystal's structure and ground state.", "r²SCAN+U can choose the wrong magnetic order, or give one to a crystal that really has none.", "A U can give moments to a compound with one d electron that really has none, as it does the metal SrVO₃, and VO₂, whose ions really pair."], "structure": {"cell": {"a": 5.931, "c": 8.414}, "sites": [["Mg", "4a", 0, 0.2449, 0], ["Ga", "4c", 0.2478, 0.2478, 0.375], ["Ti", "4b", 0.5, 0.2456, 0], ["O", "8d", 0.0091, 0.2544, 0.7528], ["O", "8d", 0.2543, 0.4941, 0.9954]], "relaxed_in": "r²SCAN+U (U = 1.4 eV on Ti)", "starting_structure": "a calculated one from the Open Quantum Materials Database"}, "values": {"neel_temperature_K": 31, "mean_field_temperature_K": 178, "curie_weiss_temperature_K": -140, "model_keeps_the_order": true, "magnon_bandwidth_meV": 126, "fastest_magnon_speed_km_per_s": 35, "slowest_magnon_speed_km_per_s": 9.4, "mean_spins_with_what_they_induce_μB": {"Ti": 0.86}, "chief_couplings": [{"pair": "Ti–Ti", "distance_Å": 3.0, "neighbours": 2, "spins": "opposed", "J_meV": -19.9}, {"pair": "Ti–Ti", "distance_Å": 5.12, "neighbours": 2, "spins": "parallel", "J_meV": -0.8}, {"pair": "Ti–Ti", "distance_Å": 5.12, "neighbours": 4, "spins": "opposed", "J_meV": -0.3}, {"pair": "Ti–Ti", "distance_Å": 5.18, "neighbours": 2, "spins": "parallel", "J_meV": 2.8}]}, "ground_state": {"method": "r²SCAN+U", "program": "dft", "energy_above_hull_meV_per_atom": 30, "magnetic_order": "antiferromagnetic"}, "notes_on_the_results": {"notes": ["In this calculation it is an insulator.", "All of one atom's couplings add up to: Ti +46.0 meV. In such a sum each counts as positive where it favours this order. The model fades them out between 7 and 14 Å, and each sum is of the faded ones, though the chief couplings are given whole. In the model, parallel spins lie 41 meV per spin above this order, with the structure held.", "In the model this order is stable against every small turn, so no spiral, canting or other order lies lower."]}, "run_times": {"this_property": ["r²SCAN single point (28 atoms, 64 k-points, spin-polarised, light settings): 23 s on 16 vCPUs (AMD EPYC).", "r²SCAN single point with exchange couplings (28 atoms, 108 k-points, spin-polarised): 13 min on 16 vCPUs (AMD EPYC).", "UppASD, classical Heisenberg Monte Carlo temperature scan with the model's ground state and spin waves (4 spins and 300 couplings per cell, supercells of some thousands of spins): 28 s on 16 vCPUs (AMD EPYC).", "Together these used 3.7 vCPU-hours."]}}